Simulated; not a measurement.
{"formula": "CeN", "space_group": "Fm-3m", "property": "magnetic ground state among collinear orders", "method": {"name": "r²SCAN", "program": "dft", "known_error": "On compounds of Ce, Yb and the actinides in our tests, it told rightly whether a magnet has a net moment or is an antiferromagnet in 29 of 41, and gave moments to 30 of 43 that have no magnetic order."}, "notes": ["The moments are spins alone, and a site's is that within a sphere whose radius is about 0.4 of its atom's shortest bond.", "The polarisation is averaged over about 0.1 eV.", "r²SCAN leaves the 4f electron of trivalent Ce at the Fermi level, which can make an insulator a metal. A partly filled 4f shell has several states in r²SCAN, and a calculation can end in one that is up to 0.1 eV per atom above the lowest.", "r²SCAN can give a metal moments that are too large, or that the real one lacks, and can choose the wrong order.", "The moment on Ce is the spin alone, without the orbital moment, which opposes the spin and is usually larger."], "caution": "Some of these results are doubtful; see the notes after them.", "structure": {"cell": {"a": 5.08}, "sites": [["Ce", "4a", 0, 0, 0], ["N", "4b", 0.5, 0.5, 0.5]], "relaxed_in": "r²SCAN", "starting_structure": "a measured one from the Crystallography Open Database"}, "values": {"magnetic_order": "ferromagnetic", "kind_of_order_is_decided_in_this_method": false, "net_moment_μB_per_formula_unit": 0.69, "magnetisation_T": 0.25, "site_moments_μB": {"Ce": 0.6, "N": -0.05}, "spin_polarisation_at_fermi_level_percent": 66, "list_of_orders": [{"order": "parallel spins", "energy_meV_per_magnetic_atom": 0}, {"order": "spins opposed in 1/4 of the Ce–Ce pairs at 3.59 Å and half at 5.08 Å", "energy_meV_per_magnetic_atom": 2.7}, {"order": "spins opposed in half of the Ce–Ce pairs at 3.59 Å and 2/3 at 5.08 Å", "energy_meV_per_magnetic_atom": 11.6}, {"order": "spins opposed in half of the Ce–Ce pairs at 3.59 Å and all at 5.08 Å", "energy_meV_per_magnetic_atom": 15.1}]}, "measured": ["Measurements find no magnetic order, from the magnetic susceptibility (quoted by Kanchana et al., Physical Review B, 2011)."], "ground_state": {"method": "r²SCAN", "program": "dft", "energy_above_hull_meV_per_atom": 0}, "notes_on_the_results": {"notes": ["By their coarse meshes of k-points, the list's energies can be several meV off.", "The magnetic order is undecided, since the lowest states are too close to rank with confidence. One of them has opposed spins and no net moment, and the values are for another. The pairs that N bridges at over 140° are Ce–N–Ce at 5.08 Å (180°).", "This is the lowest state found from seven collinear starts. The list's distances and energies, per Ce, are from rougher runs with fewer k-points, on the structure relaxed from parallel spins. With the full k-points, and relaxed only where that promised a gain, the best other state lies 2.7 meV per Ce higher. The best other state turns over less often than the simplest orders do, as with two layers up and two down. Against parallel spins, one of the simplest lies at +14.5 meV per Ce with the full k-points, and any that had only a rougher run may lie lower. The list leaves out further states, from +16.7 up."]}}